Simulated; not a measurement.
{"formula": "(NH4)2SO3·H2O", "space_group": "P2_1/c", "property": "relaxed structure and formation energy", "method": {"name": "r²SCAN+rVV10", "program": "dft", "known_error": "On molecular and organic crystals with hydrogen in our tests, none with a Hubbard U, it put 14 formation energies 0.1 eV per atom below their measured enthalpies, and made volumes 5% too small, on average. Its competing phases and elements may have used any of our builds. Put on one zero, their energies agreed within 0.13 meV per atom in nine of ten, but about one magnetic run in fifty ended in another state."}, "notes": ["The hull is built from a list of measured and predicted phases of these elements, in the same method. Most of those were relaxed by a learned potential and then loosely by DFT, which in a few left the potential's cell as it was.", "The formation energy leaves out zero-point energy, which matters with so much hydrogen, and in our tests those of compounds rich in N–H bonds lay 0.06 to 0.19 eV per atom below their measured enthalpies.", "The cohesive energy is relative to free atoms, and not to free molecules.", "A label such as N1 counts that element's sites, in the structure's order.", "The relaxed crystal is itself among the listed phases, one from the Materials Project.", "In a crystal of molecules, the gap in r²SCAN+rVV10 was typically 35 to 45% narrower than by G₀W₀ in our tests."], "caution": "Some of these results are doubtful; see the notes after them.", "values": {"formation_energy_eV_per_atom": -0.826, "energy_above_hull_meV_per_atom": 32, "cohesive_energy_eV_per_atom": 3.62, "band_gap_eV": 5.16, "gap_is_direct": false, "least_direct_gap_eV": 5.23, "density_g_per_cm3": 1.47, "volume_Å3_per_atom": 8.91, "magnetic_order": "none", "dimensions_of_bonding": 0, "is_polar": false, "nearest_neighbours_Å": {"H–O": 0.98, "N–H": 1.03, "S–O": 1.53}, "neighbours": {"N1 and N2": "4 H at 1.03 to 1.04 Å", "H1": "1 N at 1.04 Å, facing 1 O at 1.74 Å (N–H···O 174°)", "H2, H3, H4, H5, H6, H8 and H9": "1 N at 1.03 to 1.04 Å, facing 1 O at 1.76 to 1.87 Å (N–H···O 160 to 174°)", "H7 and H10": "1 O at 0.98 Å, facing 1 O at 1.78 Å (O–H···O 169 to 171°)", "S": "3 O (1 at 1.53 and 2 at 1.54 Å)", "O1, O2 and O4": "1 S at 1.53 to 1.54 Å", "O3": "2 H at 0.98 Å (105° apart)"}, "lowest_mixture_of_other_formulas": [{"formula": "(NH4)2SO4", "space_group": "Pna2_1", "share_of_atoms": 0.662, "formation_energy_eV_per_atom": -0.92, "structure_is_from": "the Materials Project"}, {"formula": "H2O", "space_group": "R-3", "share_of_atoms": 0.176, "formation_energy_eV_per_atom": -1.067, "structure_is_from": "the Materials Project"}, {"formula": "(NH4)2S", "space_group": "Fm-3m", "share_of_atoms": 0.162, "formation_energy_eV_per_atom": -0.377, "structure_is_from": "OQMD"}], "energy_above_that_mixture_meV_per_atom": 32}, "measured": ["Measured: density 1.41 g/cm³ (monoclinic, 298 K).", "Measured: density 1.41 g/cm³ (listed as specific gravity).", "Measured: formation enthalpy -1185 kJ/mol for (NH4)2SO3(H2O) (monoclinic, 298 K).", "Measured: formation enthalpy -284.22 kcal/mol for (NH4)2SO3(H2O) (298 K).", "Measured: formation enthalpy -284.22 kcal/mol for (NH4)2SO3(H2O), or -0.725 eV/atom (298 K).", "Measured: volume 9.20 Å³/atom (diffraction)."], "structure": {"cell": {"a": 6.279, "b": 7.973, "c": 12.248, "beta": 98.79}, "sites": [["N", "4e", 0.193, 0.2013, 0.3492], ["N", "4e", 0.2349, 0.6971, 0.4105], ["H", "4e", 0.0576, 0.1285, 0.3221], ["H", "4e", 0.0802, 0.7606, 0.9141], ["H", "4e", 0.1884, 0.1898, 0.8026], ["H", "4e", 0.196, 0.2259, 0.4327], ["H", "4e", 0.2307, 0.6112, 0.3473], ["H", "4e", 0.2973, 0.6427, 0.4856], ["H", "4e", 0.3223, 0.0809, 0.1062], ["H", "4e", 0.3262, 0.1285, 0.341], ["H", "4e", 0.3325, 0.7047, 0.8928], ["H", "4e", 0.4173, 0.5561, 0.6901], ["S", "4e", 0.2691, 0.0392, 0.6159], ["O", "4e", 0.1547, 0.0092, 0.7166], ["O", "4e", 0.2024, 0.2185, 0.5784], ["O", "4e", 0.3752, 0.5348, 0.611], ["O", "4e", 0.4913, 0.5533, 0.836]], "relaxed_in": "r²SCAN+rVV10", "before_relaxation": {"source": "a calculated one from the Materials Project", "space_group": "P2_1/c", "cell": {"a": 6.433, "b": 8.126, "c": 12.414, "beta": 97.91}, "sites": [["N", "4e", 0.1915, 0.1851, 0.3464], ["N", "4e", 0.2191, 0.702, 0.4051], ["H", "4e", 0.0569, 0.1154, 0.3197], ["H", "4e", 0.0703, 0.7487, 0.9105], ["H", "4e", 0.1882, 0.2055, 0.802], ["H", "4e", 0.1955, 0.2079, 0.4298], ["H", "4e", 0.2049, 0.615, 0.3431], ["H", "4e", 0.2748, 0.6466, 0.4796], ["H", "4e", 0.2932, 0.0866, 0.1004], ["H", "4e", 0.3215, 0.1115, 0.3366], ["H", "4e", 0.3234, 0.7081, 0.8846], ["H", "4e", 0.3921, 0.5511, 0.681], ["S", "4e", 0.2795, 0.0381, 0.6229], ["O", "4e", 0.156, 0.0166, 0.7211], ["O", "4e", 0.2057, 0.2084, 0.5755], ["O", "4e", 0.3283, 0.5322, 0.605], ["O", "4e", 0.4888, 0.5627, 0.8266]]}}, "notes_on_the_results": {"notes": ["DFT reaches this structure both by itself and after a learned potential has taken the relaxation's first steps. No distortion of lower symmetry was looked for, except any that an order of spins or orbitals brings, so the crystal may be unstable against one.", "The strongest bonds, judged by their lengths, form separate NH₄, SO₃ and H₂O groups, and the shortest contact between those is H–O at 1.74 Å. Between atoms other than H it is O–O at 2.75 Å.", "The formation energy is relative to N₂ molecules, H₂ molecules, orthorhombic S₈ and O₂ molecules.", "Learned potentials relaxed some other structures of this formula and put them higher, and DFT didn't calculate them, so one may still be lower.", "No moments survive from a start with parallel spins.", "The band gap is indirect, from a point near k = (0.5, 0.25, 0) to Γ. The least direct gap lies at Γ. Here k is in the reciprocal axes of the conventional cell."]}, "run_times": {"relaxation_and_ground_state": ["The learned potential PET-MAD, first guess at the structure, which DFT may not use (68 atoms): 36 s on 4 vCPUs (AMD EPYC).", "r²SCAN+rVV10 single point, 2 runs (68 atoms, 16 k-points, spin-polarised): 11 to 16 s each on 16 vCPUs.", "r²SCAN+rVV10 relaxation, 4 runs (68 atoms): from 12 s (12 k-points, 7 steps) to 38 s (16 k-points, 12 steps) on 16 vCPUs (AMD EPYC), summing to 84 s.", "r²SCAN+rVV10 single point with band energies, 2 runs (68 atoms, 16 k-points): 9 s (bands at 20 k-points) and 21 s (bands at 56 k-points) on 16 vCPUs (AMD EPYC).", "Together these used 40 vCPU-minutes."]}}